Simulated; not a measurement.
{"reaction": "ZnH(tBu) → ZnH + tBu", "what": "Loss of tBu from (tert-butyl)hydridozinc as a radical, in the gas", "ligands": {"tBu": "tert-butyl"}, "about": "Each species is calculated as one uncharged molecule in vacuum, in its lowest form found, whatever its form in a real solid, liquid or vapour. Molecules are chosen to fill series, and some have never been made.", "series": ["Loss of tBu from MH(tBu) as a radical, in the gas", "Loss of X from ZnHX as a radical, in the gas", "Loss of tBu from Zn(tBu)Z as a radical, in the gas"], "method": {"program": "The DFT code, in Gaussian basis sets, with all electrons and scalar relativity (X2C).", "structures": "Shapes, conformers and spins were searched with the learned potential OrbMol-v2. The lowest few of each spin were then relaxed in PBE0-D3(BJ), which also gave the harmonic vibrations. That used x2c-TZVPPall on C and H, and the energies' basis on other atoms.", "energies": "Single points on those structures, each with a search for lower electronic states, in x2c-TZVPPall (quadruple zeta from K on) with added diffuse functions, and with no counterpoise correction. Open shells are unrestricted, and so is a singlet where that lowers it. Each species has the spin that is lowest in ωB97M-V, which is the main method. ωB97M(2) is a double hybrid.", "CCSD(T)": "On restricted Hartree–Fock orbitals, in x2c-TZVPPall, plus MP2's change on going to x2c-QZVPPall with added diffuse functions. Hf to Hg instead have cc-pwCVTZ-PP and cc-pwCVQZ-PP, with core potentials. The valence is correlated, with any shells just under it, and the rest is frozen. It isn't extrapolated to a complete basis.", "thermal_terms": "An ideal gas at 1 bar, of rigid rotors with PBE0-D3(BJ)'s unscaled harmonic vibrations. The entropy of modes under about 100 cm⁻¹ is damped by Grimme's formula. Only one conformer counts, so entropies and free energies of floppy molecules are rough. All the methods share these terms, and the spin–orbit shift.", "charges_and_bond_orders": "Intrinsic charges and spin populations come from the DFT code's own form of intrinsic atomic orbitals, and bond orders are Wiberg–Mayer indices in similar orbitals.", "spin_orbit_coupling": "Only degenerate radicals' first-order lowering is counted, from their PBE0 orbitals, or for a free atom from the DFT code's built-in PBE atom."}, "check_against_measurements": "Bonds like this one missed the check: ωB97M-V puts the first bonds of ZnEt2, CdMe2 and HgMe2 15 to 26% over their measured values, and CCSD(T) is high too. On 36 measured main-group bond enthalpies (nearly all to H, halogens or alkyls, and none of them to Ga or In), ωB97M-V is off by a mean of 10 kJ/mol (3.1%), and passes the marks that were set beforehand.", "check_of_the_search": "Of 139 random reactions that were searched again, with 2.5 times the effort and other random starts, 0 of 263 species and 2 of 32 saddles came out over 4 kJ/mol lower. The largest fall in a barrier was 41 kJ/mol (13%). The reaction enthalpies moved by a mean of 0.1 kJ/mol (0.04%). That leaves out 1 whose repeat hadn't ended.", "products_less_reactants": {"enthalpy_at_298_K_kJ_per_mol": {"ωB97M-V": 248.0, "PBE0-D3(BJ)": 229.7, "r²SCAN-D4": 221.9, "ωB97M(2)": 259.0, "CCSD(T)": 272.7}, "agreement": "The 5 values agree on its sign. They span 51 kJ/mol, or 20% of ωB97M-V's.", "its_parts_kJ_per_mol": {"ωB97M-V electronic energy": 259.4, "spin–orbit shift": 0.0, "PBE0-D3(BJ) zero-point energy": -16.6, "heating to 298 K": 5.3}, "PBE0-D3(BJ)_entropy_at_298_K_J_per_mol_K": 174, "ωB97M-V_Gibbs_energy_at_1_bar_kJ_per_mol": {"298 K": 196, "500 K": 161, "700 K": 127}, "D3(BJ)_dispersion's_part_of_PBE0's_value_kJ_per_mol": 9.2}, "the_broken_bond_in_PBE0-D3(BJ)": {"ligand": "tBu", "distances_Å": {"Zn–C": 1.963}, "bond_order": 0.47, "relaxed_force_constant_N_per_m": 202, "ligand's_intrinsic_charge_e": -0.55, "ligand's_Bader_charge_e": -0.38, "electronic_energy_to_part_the_unrelaxed_fragments_kJ_per_mol": 284, "their_relaxation_afterwards_kJ_per_mol": {"the rest": -2, "the ligand": -41}}, "ceilings_on_the_rate": {"method": "A rough ceiling, as no path was searched: the equilibrium constant, times the rate at which the two products would rejoin if every collision of hard spheres 5 Å across did so, and at most kT/h. A barrier to rejoining, a change of spin or the need to line up makes the real rate lower, perhaps by powers of ten. It's the forward rate alone, in the high-pressure limit, so a small molecule at a reactor's pressure can be far slower, and a surface far faster. The rates aren't checked against measurements, and an error of 10 kJ/mol changes one 8-fold at 300 °C. The methods share their entropies, whose error can be tenfold too, and isn't in the spread.", "200 °C": {"log10_of_the_rate_per_s": {"ωB97M-V": -8.5, "PBE0-D3(BJ)": -6.5, "r²SCAN-D4": -5.6, "ωB97M(2)": -9.7, "CCSD(T)": -11.2}, "spread_across_methods_in_powers_of_ten": 5.6, "in_ωB97M-V": {"set_by": "the products' parting", "ΔH_kJ_per_mol": 248, "log10_of_the_prefactor_of_exp(−ΔH/RT)_per_s": 18.8}}, "300 °C": {"log10_of_the_rate_per_s": {"ωB97M-V": -3.8, "PBE0-D3(BJ)": -2.1, "r²SCAN-D4": -1.4, "ωB97M(2)": -4.8, "CCSD(T)": -6.0}, "spread_across_methods_in_powers_of_ten": 4.6, "in_ωB97M-V": {"set_by": "the products' parting", "ΔH_kJ_per_mol": 247, "log10_of_the_prefactor_of_exp(−ΔH/RT)_per_s": 18.7}}, "400 °C": {"log10_of_the_rate_per_s": {"ωB97M-V": -0.5, "PBE0-D3(BJ)": 0.9, "r²SCAN-D4": 1.5, "ωB97M(2)": -1.3, "CCSD(T)": -2.4}, "spread_across_methods_in_powers_of_ten": 3.9, "in_ωB97M-V": {"set_by": "the products' parting", "ΔH_kJ_per_mol": 246, "log10_of_the_prefactor_of_exp(−ΔH/RT)_per_s": 18.6}}}, "species": [{"species": "ZnH(tBu)", "name": "(tert-butyl)hydridozinc", "formula": "C4H10Zn", "spin": "singlet", "starts_relaxed": {"by the learned potential": 24, "by DFT, until clearly higher": 1}, "in_PBE0-D3(BJ)": {"bonds_to_the_centre": [{"ligand": "H", "count": 1, "distances_Å": {"Zn–H": 1.532}, "bond_order": 0.53, "relaxed_force_constant_N_per_m": 213, "ligand's_intrinsic_charge_e": -0.51}, {"ligand": "tBu", "count": 1, "distances_Å": {"Zn–C": 1.963}, "bond_order": 0.47, "relaxed_force_constant_N_per_m": 202, "ligand's_intrinsic_charge_e": -0.55}], "angles_degrees": {"C–Zn–H": [180]}, "centre's_charge_e": {"intrinsic": 1.06, "Bader": 0.76}, "dipole_moment_D": 0.41, "highest_filled_level_eV": -6.6, "orbital_gap_eV": 6.14, "zero_point_energy_kJ_per_mol": 332.1, "entropy_at_298_K_J_per_mol_K": 343, "strongest_harmonic_infrared_bands_[cm⁻¹,km/mol]": [[488, 123], [1911, 321], [2986, 181], [3066, 86], [3099, 87]], "atoms_Å": "Zn 0.000 0.000 0.000; H -0.366 -0.869 1.207; C 1.576 2.094 -1.162; C 0.471 1.114 -1.546; C -0.752 1.900 -2.011; C 0.962 0.233 -2.691; H 2.489 1.586 -0.841; H 1.843 2.722 -2.025; H 1.271 2.770 -0.358; H -1.572 1.247 -2.322; H -1.136 2.569 -1.236; H -0.494 2.527 -2.878; H 1.227 0.854 -3.560; H 1.855 -0.338 -2.422; H 0.201 -0.477 -3.025"}}, {"species": "ZnH", "name": "zinc monohydride", "formula": "HZn", "spin": "doublet", "⟨S²⟩_in_ωB97M-V": 0.756, "starts_relaxed": {"by the learned potential": 8, "by DFT, until clearly higher": 1}, "in_PBE0-D3(BJ)": {"bonds_to_the_centre": [{"ligand": "H", "count": 1, "distances_Å": {"Zn–H": 1.599}, "bond_order": 0.59, "relaxed_force_constant_N_per_m": 145, "ligand's_intrinsic_charge_e": -0.54}], "centre's_charge_e": {"intrinsic": 0.54, "Bader": 0.32}, "centre's_intrinsic_spin_population": 0.54, "dipole_moment_D": 0.49, "highest_filled_level_eV": -5.47, "orbital_gap_eV": 3.16, "zero_point_energy_kJ_per_mol": 9.4, "entropy_at_298_K_J_per_mol_K": 204, "strongest_harmonic_infrared_bands_[cm⁻¹,km/mol]": [[1575, 178]], "atoms_Å": "Zn 0.000 0.000 0.000; H -1.233 0.413 0.929"}}, {"species": "tBu", "name": "tert-butyl radical", "formula": "C4H9", "smiles": "C[C](C)C", "spin": "doublet", "⟨S²⟩_in_ωB97M-V": 0.754}], "run_times": ["search over shapes, conformers and spins, with the learned potential OrbMol-v2, 3 runs (2 to 15 atoms): 9 to 52 s each on 4 vCPUs (AMD EPYC).", "PBE0-D3(BJ) relaxations and vibrations, in the DFT code, 3 runs (2 to 15 atoms): 15 to 149 s each on 4 vCPUs (AMD EPYC).", "single points in four functionals, with PBE0's charges and bond orders, in the DFT code, 3 runs (2 to 15 atoms): 15 to 147 s each on 4 vCPUs (AMD EPYC).", "CCSD(T) in a triple-zeta basis, and MP2 in a quadruple-zeta one, in the DFT code (15 atoms): 146 s on 16 vCPUs (AMD EPYC).", "CCSD(T) in a triple-zeta basis, and MP2 in a quadruple-zeta one, in the DFT code (2 atoms): 11 s on 4 vCPUs (AMD EPYC).", "CCSD(T) in a triple-zeta basis, and MP2 in a quadruple-zeta one, in the DFT code (13 atoms): 83 s on 8 vCPUs (AMD EPYC).", "PBE0-D3(BJ) single points of the two unrelaxed fragments, in the DFT code (2 atoms): 5 s on 4 vCPUs (AMD EPYC)."]}